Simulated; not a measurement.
{"formula": "La2Cu2Zn3", "space_group": "C2/m", "property": "plasma frequency and Fermi velocity", "method": {"name": "r²SCAN", "program": "The DFT code and BoltzTraP2 26.3.1", "known_error": "In our tests on 28 metals, its plasma frequencies missed the measured ones by 13% in the median and were mostly too high, most of all in the magnets Fe and FeSn, at 1.7 and 2.6 times the measured."}, "notes": ["BoltzTraP2 interpolated the bands from 3120 irreducible k-points. The sums over the Fermi surface are at 300 K, without spin–orbit coupling. The plasma frequency is Drude's, unscreened. All electrons are taken to have one mean free path λ, which isn't calculated. Correlations that make electrons heavier are left out."], "values": {"plasma_frequency_eV": 3.76, "rms_fermi_velocity_1e5_m_per_s": 4.14, "resistivity_times_mean_free_path_1e-16_ohm_m2": 16.3, "lowest_plasma_frequency_eV": 3.01, "highest_plasma_frequency_eV": 4.48, "resistivity_times_mean_free_path_along_best_axis_1e-16_ohm_m2": 13.2, "resistivity_times_mean_free_path_along_worst_axis_1e-16_ohm_m2": 22.5}, "structure": {"cell": {"a": 10.591, "b": 4.213, "c": 7.086, "beta": 118.95}, "sites": [["La", "4i", 0.3598, 0, 0.2313], ["Cu", "4i", 0.368, 0, 0.7962], ["Zn", "2a", 0, 0, 0], ["Zn", "4i", 0.1421, 0, 0.4274]], "relaxed_in": "r²SCAN", "starting_structure": "a calculated one from the Alexandria database"}, "ground_state": {"method": "r²SCAN", "program": "dft", "energy_above_hull_meV_per_atom": 36, "magnetic_order": "none"}, "notes_on_the_results": {"notes": ["The plasma frequency is 4.48 eV along b, 3.65 at 10° from [10−1] and 3.01 at 15° from [101], with a root mean square of 3.76. On their own k-mesh, these sums have 0.62 states per eV and atom at the Fermi level.", "The resistivity times λ is 13.2 × 10⁻¹⁶ Ω m² along b, 15.7 at 17° from [10−1] and 22.5 at 9° from [101], with a harmonic mean of 16.3."]}, "run_times": {"this_property": ["r²SCAN single point with band energies, 8 runs (7 atoms, 360 k-points): from 9 s (bands at 144 k-points) to 30 s (bands at 1,560 k-points) on 16 vCPUs (AMD EPYC), summing to 2.6 min.", "BoltzTraP2, band interpolation and Boltzmann transport, 4 runs (7 atoms): from 4 s (4 bands, 144 irreducible k-points) to 49 s (5 bands, 3,120 irreducible k-points) on 4 vCPUs (AMD EPYC), summing to 66 s.", "Together these used 46 vCPU-minutes."]}}